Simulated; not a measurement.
{"formula": "CaFe2SiP", "space_group": "I4mm", "property": "magnetic moments under pressure", "method": {"name": "r²SCAN, from cells of slightly less and more volume with the shape and atoms relaxed, at 0 K", "program": "dft", "known_error": "In our tests of r²SCAN on three strongly magnetic metals, the net moment's fall with pressure was within 12% of the measured one in two of them, but three times too small in YFe₂, and in 29 crystals whose d ln m/d ln V was 1 or more, another meta-GGA found no magnetic order in half, and typically differed by a factor of two in the rest."}, "notes": ["The remaining notes are on the crystal's structure and ground state.", "r²SCAN puts the magnetic metals Cr, Fe and Co too low in energy beside many of their compounds, so one that has been made can seem unstable, most of all where that element is among its competing phases.", "r²SCAN can give a metal moments that are too large, or that the real one lacks, and can choose the wrong order."], "structure": {"cell": {"a": 3.863, "c": 10.293}, "sites": [["Ca", "2a", 0, 0, 0], ["Fe", "4b", 0, 0.5, 0.2455], ["Si", "2a", 0, 0, 0.3795], ["P", "2a", 0, 0, 0.6102]], "relaxed_in": "r²SCAN", "starting_structure": "a calculated one, made by putting other elements into a structure from the Materials Project or the Crystallography Open Database and relaxing it with the learned potential PET-OMat"}, "values": {"log_moment_slope_with_log_volume": 0.55, "hydrostatic_bulk_modulus_GPa": 110}, "ground_state": {"method": "r²SCAN", "program": "dft", "energy_above_hull_meV_per_atom": 97, "magnetic_order": "ferromagnetic"}, "notes_on_the_results": {"notes": ["With 2% less and more volume (steps of 0.02 in ln V), and the shape and atoms relaxed, in the same magnetic order, the pressure changes by +2.31 and −2.10 GPa, which is a bulk modulus of 110 GPa. Each 1% of volume changes a by 0.34% and c by 0.32%.", "The integral of the spin density's size, which is 1.16 μB per atom, changes by −1.08% when squeezed and by +1.11% when stretched, so d ln m/d ln V is 0.55. The net moment changes by −0.025 and +0.028 μB per formula unit."]}, "run_times": {"this_property": ["r²SCAN relaxation in a fixed cell, 5 runs (5 atoms, 1,125 k-points, spin-polarised): from 9 s to 22 s (both of those: 3 steps) on 16 vCPUs, summing to 79 s."]}}